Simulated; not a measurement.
{"formula": "Ba(O2)3", "space_group": "C2/c", "property": "orbital make-up of the electronic states", "method": {"name": "r²SCAN, with Löwdin's projections of the states", "program": "our DFT code", "known_error": "In our tests on 61 crystals, our DFT code and VASP agreed within 0.05 eV on a centre and 1 point on a share nine times in ten, but another choice of orbitals often changes a share by 10 to 60% of itself, and typically moves a centre by 0.1 eV, or by 0.3 for an early metal's d and 0.7 for a metal's p."}, "notes": ["Our DFT code projects the states on free atoms' orbitals, made orthogonal by Löwdin's method, and our own script averages over energy, so counts and shares are approximate.", "A shell's centre is the mean energy of the middle 80% of its filled states, over all its element's atoms, and its marks are the means around their 10% and 90% points. Its count includes its share of the bonds, so a formally empty shell has one too.", "What a shell has below the lowest energy that is counted, as in the 2s bands of N, O and F, is left out, so its count can be short.", "Energies are from the valence-band top, and states are counted down to −12 eV, or −17 for Ba 5p. A shell may have gaps between its marks, so its centre is a mean and needn't be a level. Weight in a distant band can pull a mark far out, and the centre too.", "The shares of the highest filled and the lowest empty state are means over any states that are degenerate with them. Those within 0.3 eV can differ, since a flatter band nearby can outweigh that state.", "The rest of the states lies in shells that aren't named, such as most elements' outer s, or in no orbital, as between the atoms. Most metals' empty p shells aren't projected on, so their neighbours' counts and shares take in part of that weight.", "The empty d shell of Ba is projected on for the shares, and not for the counts.", "The d shell of Ba is wide enough to take in part of the neighbours' states, so its weight in the filled states can be too high.", "These states are calculated without spin–orbit coupling, which would split Ba 5p.", "The remaining notes are on the crystal's structure and ground state.", "A crystal with this formula and space group has been made, but this one began from another, predicted structure, and needn't have the same arrangement of atoms.", "Where the moments lie on non-metals, the gap in r²SCAN can be far narrower than a hybrid functional's.", "r²SCAN can choose the wrong magnetic order, or give one to a crystal that really has none."], "caution": "The crystal's structure or ground state is in some doubt; see the notes after the results.", "values": {"filled_shells": {"Ba 5p": {"electrons_per_atom": 6.0, "centre_eV": -11.99, "lower_mark_eV": -12.3, "upper_mark_eV": -10.2}, "O 2p": {"electrons_per_atom": 4.0, "centre_eV": -5.11, "lower_mark_eV": -8.0, "upper_mark_eV": -0.8}}, "shares_within_0.3_eV_of_the_valence_band_top_percent": {"O 2p": 94, "Ba 5d": 4, "the rest": 2}, "shares_within_0.3_eV_of_the_conduction_band_bottom_percent": {"O 2p": 96, "Ba 5d": 2, "the rest": 2}, "shares_of_the_highest_filled_state_percent": {"O 2p": 96, "Ba 5d": 2, "the rest": 2}, "shares_of_the_lowest_empty_state_percent": {"O 2p": 94, "Ba 5d": 5, "the rest": 1}}, "structure": {"cell": {"a": 6.618, "b": 11.213, "c": 6.761, "beta": 93.74}, "sites": [["Ba", "4e", 0, 0.1706, 0.25], ["O", "8f", 0.1763, 0.0403, 0.6212], ["O", "8f", 0.1713, 0.263, 0.9373], ["O", "8f", 0.2099, 0.3762, 0.4281]], "relaxed_in": "r²SCAN", "starting_structure": "a calculated one from the Alexandria database"}, "ground_state": {"method": "r²SCAN", "program": "our DFT code", "energy_above_hull_meV_per_atom": 99, "magnetic_order": "antiferromagnetic", "kind_of_order_is_decided_in_this_method": false}, "notes_on_the_results": {"notes": ["The highest energy at which Ba 5p holds most of the states is −11.50 eV, and the next band begins 2.95 eV above that.", "The remaining notes are on the crystal's structure and ground state.", "Started from a learned potential's guess instead, DFT relaxes the crystal into another form, with space group C2/c and 16.90 Å³ per atom, which is 3 meV per atom lower.", "Another structure of this formula, one from the Materials Project in space group Pbca, lies 27 meV per atom below the crystal."]}, "run_times": {"this_property": ["Our DFT code, r²SCAN single point with density of states, 2 runs (14 atoms, 5×5×5 k-mesh, 900-point k-mesh for the density of states, spin-polarised): 93 to 99 s each on 16 vCPUs (AMD EPYC).", "Of these, the runs added for the analysis of the shells (methods run: r²SCAN) used 26 vCPU-minutes.", "Of these, the runs added for the analysis of the band edges (methods run: r²SCAN) used 25 vCPU-minutes.", "A calculation may also rest on runs that weren't added for it."]}}